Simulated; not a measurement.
{"formula": "KPt2Te3", "space_group": "R-3m", "property": "band gap", "method": {"name": "HSE06, without phonons or spin–orbit coupling, but for the values that name the coupling", "program": "dft", "known_error": "In our tests on nine compounds of Pd, Pt or Ir without moments, none an oxide, fluoride or chloride, HSE06 missed the measured gap by 0.3 eV on average, either way."}, "notes": ["The change that spin–orbit coupling makes to the gap is from HSE06 made self-consistent with it.", "Coordinates of k are in the reciprocal axes of the conventional cell."], "structure": {"cell": {"a": 7.935, "c": 19.353}, "sites": [["K", "6c", 0, 0, 0.2104], ["Pt", "3a", 0, 0, 0], ["Pt", "9e", 0.5, 0, 0], ["Te", "18h", 0.1624, 0.8376, 0.5984]], "relaxed_in": "r²SCAN+rVV10", "starting_structure": "a calculated one, made by putting other elements into a structure from the Materials Project or the Crystallography Open Database and relaxing it with the learned potential PET-OMat"}, "values": {"band_gap_eV": 0.86, "gap_type": "direct", "valence_top_at": "zone-boundary point k = (0, 0.5, 1)", "conduction_bottom_at": "zone-boundary point k = (0, 0.5, 1)", "least_direct_gap_eV": 0.86, "band_gap_with_spin_orbit_eV": 0.69, "least_direct_gap_with_spin_orbit_eV": 0.69}, "ground_state": {"method": "r²SCAN+rVV10", "program": "dft", "energy_above_hull_meV_per_atom": 0, "band_gap_eV": 0.54, "band_gap_with_spin_orbit_eV": 0.38, "magnetic_order": "none"}, "notes_on_the_results": {"notes": ["The coupling changes the ground state's gap by at most a third, and on average narrows its direct gaps by under a third of the least one, so the bands are taken not to be inverted by it."]}, "run_times": {"this_property": ["HSE06 single point with band energies (12 atoms, 50 k-points, bands at 2 k-points): 2.1 min on 16 vCPUs (Intel Xeon).", "HSE06 single point (12 atoms, 50 k-points): 85 s on 16 vCPUs (AMD EPYC).", "HSE06 single point with band energies (12 atoms, 3×3×3 k-mesh, bands at 2 k-points): 22 s on 16 vCPUs (AMD EPYC).", "HSE06 single point (12 atoms, 3×3×3 k-mesh): 52 s on 16 vCPUs (Intel Xeon).", "HSE06+SOC single point with band energies (12 atoms, 3×3×3 k-mesh, bands at 1 k-point): 65 s on 32 vCPUs (AMD EPYC).", "Together these used 1.8 vCPU-hours."]}}